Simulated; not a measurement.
{"formula": "LaCuTeS", "space_group": "P2_1/c", "property": "point defect", "of": {"defect": "Te vacancy"}, "method": {"name": "DD-RSH-CAM supercell at one k-point, with the atoms held where r²SCAN left them after a search in PBEsol, and corrected for its size", "program": "VASP 6.6.1, with our DFT code for the band gap and the permittivities, and pydefect 0.10.1 for the correction", "known_error": "Seven anion vacancies' levels were 0.2 eV from measured ones on average."}, "notes": ["Charges from +2 to 0 were calculated, in a supercell of 48 atoms whose images lie 10.2 Å apart. There, at one mean-value k-point, away from Γ, VASP relaxed seven defect structures with PBEsol, and then, with r²SCAN, the best at each charge that the defect held. A relaxation stops, often at its first step in the second functional, once it is predicted to gain under 4 meV more in the first or 8 meV in the second, and that gain is counted. One that runs out of steps may have up to 50 meV left. The size correction (after Kumagai and Oba) uses a static permittivity of 20 to 26 by axis.", "Only the nearest neighbours are listed, so longer bonds may be left out.", "The remaining notes are on the crystal's structure and ground state.", "r²SCAN puts Cu's and Ag's filled d levels too high, so such a compound's gap is typically 0.6 to 1.1 eV too narrow, and can close.", "With spin–orbit coupling a gap in r²SCAN is usually too narrow, so it needn't be nearer the real one than the gap without."], "caution": "Some of these results are doubtful; see the notes after them.", "values": {"host_band_gap_eV": 1.09, "stable_charges": [2, 0], "further_charges_may_be_stable": true, "transition_levels": [{"charges": "+2/0", "above_valence_band_eV": 0.85, "below_conduction_band_eV": 0.24}]}, "structure": {"cell": {"a": 6.514, "b": 7.792, "c": 7.512, "beta": 94.69}, "sites": [["La", "4e", 0.1428, 0.0292, 0.2765], ["Cu", "4e", 0.4289, 0.6541, 0.4564], ["Te", "4e", 0.3805, 0.1088, 0.7228], ["S", "4e", 0.0948, 0.7277, 0.4999]], "relaxed_in": "r²SCAN", "starting_structure": "a measured one from the Crystallography Open Database"}, "ground_state": {"method": "r²SCAN", "program": "our DFT code", "energy_above_hull_meV_per_atom": 0, "magnetic_order": "none"}, "notes_on_the_results": {"notes": ["VASP then ran DD-RSH-CAM on three of the defect's structures and on the perfect cell, with the atoms held. Those are the states that were stable in r²SCAN or might become so, and the hybrid hasn't tested any other charge. The valence-band top is the perfect cell's highest level, moved by r²SCAN's step from its k-point to the true top, and the gap of 1.1 eV is DD-RSH-CAM's by our DFT code. These values leave out spin–orbit coupling, which narrows the ground state's gap by 0.14 eV. DD-RSH-CAM's share of exact exchange falls from 100% at short range to 9% at long range, which is the inverse of the crystal's electronic permittivity, and is half way between at 0.4 Å. In our tests DD-RSH-CAM gives Cu₂O its measured gap, but makes those of CuCl, CuBr and CuI 0.5 to 0.8 eV too wide.", "As the Fermi level rises through the gap, the defect's charge goes from +2 to 0. (+2/0) lies 0.85 eV above the valence-band top and 0.24 eV below the conduction-band bottom. It takes more than one electron at once, but there the charge +1 lies 0.07 eV higher, so near that a negative U isn't shown. No negative state was found to be stable in the gap.", "Counting from the valence-band top, the study from r²SCAN's energies, in HSE06's gap of 1.1 eV, has (+2/0) at 0.77 eV. That puts (+2/0) 0.30 eV below HSE06's conduction-band bottom.", "At a charge of +2, one Cu atom nearby moves 1.4 Å away from the site, and then has 1 S at 2.26 Å and 3 Te at 2.57 to 2.72 Å, while one other Cu atom moves 1.1 Å away from the site. At a charge of 0, its 3 nearest Cu (at first 2.64 to 2.70 Å away) move by up to 0.3 Å outwards and 0.4 Å inwards.", "Much of the conduction-band bottom lies on La, whose 4f levels r²SCAN misplaces, so the defect's levels are less sure than usual. No run was made at a negative charge, since the search stops where PBEsol shows no level of the defect's own for more electrons, so such a state isn't ruled out."]}, "run_times": {"this_property": ["Our DFT code, r²SCAN DFPT permittivity and Born charges with their ground state (16 atoms, 112 k-points, further k-points of its own for the field's response): 11 s on one H100 GPU.", "Our DFT code, RPA@r²SCAN dielectric matrix at one q-point with its ground state (16 atoms, 2 k-points, 1,585 empty bands, 150 eV screening cutoff): 48 s on 16 vCPUs (AMD EPYC).", "Our DFT code, DD-RSH-CAM single point, 2 runs (16 atoms, 48 k-points): 3.3 to 3.6 min each on 32 vCPUs (AMD EPYC).", "Our DFT code, r²SCAN single point (16 atoms, 24 k-points): 17 s on 4 vCPUs (AMD EPYC).", "Our DFT code, HSE06 single point, 2 runs (16 atoms, 48 k-points): 2.9 min each on 32 vCPUs (AMD EPYC).", "Our DFT code, r²SCAN single point with band energies (16 atoms, 54 k-points, bands at 4 k-points): 23 s on 4 vCPUs (AMD EPYC).", "Our DFT code, r²SCAN DFPT Γ-point phonons, permittivity and Born charges with their ground state (16 atoms, 112 k-points, further k-points of its own for the field's response): 10 min on 16 vCPUs (AMD EPYC).", "pydefect, finite-size charge corrections, 8 runs: 2 to 3 s each on 4 vCPUs (AMD EPYC), summing to 22 s.", "Its runs, timed or not, include those on the perfect crystal, and the semilocal search for the defect's structures."]}}